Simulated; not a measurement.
{"formula": "C10H6F3N", "space_group": "P2_12_12_1", "property": "relaxed structure and formation energy", "method": {"name": "r²SCAN+rVV10", "program": "dft", "known_error": "On molecular and organic crystals with hydrogen in our tests, none with a Hubbard U, it put 14 formation energies 0.1 eV per atom below their measured enthalpies, and made volumes 5% too small, on average. Its competing phases and elements may have used any of our builds. Put on one zero, their energies agreed within 0.13 meV per atom in nine of ten, but about one magnetic run in fifty ended in another state."}, "notes": ["The hull is built from a list of measured and predicted phases of these elements, in the same method. Most of those were relaxed by a learned potential and then loosely by DFT, which in a few left the potential's cell as it was.", "The formation energy leaves out zero-point energy, which matters with so much hydrogen.", "The cohesive energy is relative to free atoms, and not to free molecules.", "An organic compound can lie far above the hull and still keep, since its bonds change only over high barriers.", "The groups are judged by their atoms' distances, and leave out bonds to metals.", "A label such as C1 counts that element's sites, in the structure's order.", "The formation energy is relative to graphite, H₂ molecules, N₂ molecules and F₂ molecules.", "Our list of phases has no other structure of this formula, so none was compared.", "In a crystal of molecules, the gap in r²SCAN+rVV10 was typically 35 to 45% narrower than by G₀W₀ in our tests."], "values": {"formation_energy_eV_per_atom": -0.343, "energy_above_hull_meV_per_atom": 304, "cohesive_energy_eV_per_atom": 5.27, "band_gap_eV": 2.91, "gap_is_direct": false, "least_direct_gap_eV": 3.23, "density_g_per_cm3": 1.64, "volume_Å3_per_atom": 9.97, "magnetic_order": "none", "covalent_groups_of_non_metals_per_formula_unit": {"C10H6F3N": 1}, "dimensions_of_bonding": 0, "is_polar": false, "nearest_neighbours_Å": {"C–H": 1.08, "C–N": 1.32, "C–F": 1.34, "C–C": 1.37}, "neighbours": {"C1, C2, C4 and C6": "1 H at 1.08 Å and 2 C at 1.37 to 1.41 Å (C–C–C 119 to 121°)", "C3 and C8": "1 H at 1.09 Å, 1 N at 1.32 to 1.36 Å and 1 C at 1.37 to 1.41 Å (N–C–C 124°)", "C5, C9 and C10": "3 C at 1.38 to 1.50 Å", "C7": "3 F (1 at 1.34, 1 at 1.35 and 1 at 1.36 Å) and 1 C at 1.50 Å", "H1, H2, H3, H4, H5 and H6": "1 C at 1.08 to 1.09 Å", "N": "2 C at 1.32 and 1.36 Å (117° apart)", "F1, F2 and F3": "1 C at 1.34 to 1.36 Å"}, "lowest_mixture_of_other_formulas": [{"formula": "C", "share_of_atoms": 0.5}, {"formula": "NH4(HF)3F", "space_group": "R3c", "share_of_atoms": 0.3, "formation_energy_eV_per_atom": -1.365, "structure_is_from": "the Materials Project"}, {"formula": "NH4HF2", "space_group": "Pmna", "share_of_atoms": 0.2, "formation_energy_eV_per_atom": -1.183, "structure_is_from": "the Materials Project"}], "energy_above_that_mixture_meV_per_atom": 304}, "structure": {"cell": {"a": 4.639, "b": 12.535, "c": 13.717}, "sites": [["C", "4a", 0.0102, 0.0871, 0.1208], ["C", "4a", 0.0463, 0.2624, 0.7059], ["C", "4a", 0.0853, 0.697, 0.7275], ["C", "4a", 0.0967, 0.0183, 0.2821], ["C", "4a", 0.0993, 0.5883, 0.1782], ["C", "4a", 0.1519, 0.0175, 0.1812], ["C", "4a", 0.1461, 0.5896, 0.0703], ["C", "4a", 0.1574, 0.2687, 0.9012], ["C", "4a", 0.1916, 0.6596, 0.3402], ["C", "4a", 0.2493, 0.662, 0.2384], ["H", "4a", -0.0105, 0.2557, 0.6297], ["H", "4a", 0.0485, 0.0875, 0.0429], ["H", "4a", 0.2107, 0.9634, 0.3293], ["H", "4a", 0.1975, 0.2724, 0.9794], ["H", "4a", 0.2434, 0.6388, 0.7516], ["H", "4a", 0.1931, 0.0386, 0.6518], ["N", "4a", 0.0327, 0.6988, 0.6302], ["F", "4a", 0.012, 0.5091, 0.0243], ["F", "4a", 0.0469, 0.6813, 0.0298], ["F", "4a", 0.0721, 0.4167, 0.5458]], "relaxed_in": "r²SCAN+rVV10", "before_relaxation": {"source": "a measured one from the Crystallography Open Database", "space_group": "P2_12_12_1", "cell": {"a": 4.764, "b": 12.732, "c": 13.868}, "sites": [["C", "4a", 0.0093, 0.087, 0.1231], ["C", "4a", 0.0531, 0.2633, 0.7073], ["C", "4a", 0.0745, 0.6996, 0.7264], ["C", "4a", 0.0911, 0.0206, 0.2834], ["C", "4a", 0.0993, 0.5898, 0.1784], ["C", "4a", 0.1462, 0.0189, 0.1831], ["C", "4a", 0.1471, 0.5915, 0.0714], ["C", "4a", 0.1647, 0.2707, 0.9002], ["C", "4a", 0.188, 0.6589, 0.3389], ["C", "4a", 0.2457, 0.6618, 0.2387], ["H", "4a", 0.0076, 0.2575, 0.6408], ["H", "4a", 0.0467, 0.086, 0.0558], ["H", "4a", 0.1872, 0.9732, 0.3247], ["H", "4a", 0.2035, 0.2737, 0.9673], ["H", "4a", 0.2094, 0.6506, 0.7493], ["H", "4a", 0.2216, 0.0295, 0.6575], ["N", "4a", 0.0212, 0.7017, 0.6295], ["F", "4a", 0.0114, 0.5142, 0.0254], ["F", "4a", 0.0602, 0.6821, 0.0318], ["F", "4a", 0.0802, 0.4182, 0.5482]]}}, "measured": ["Measured at 100 K: a = 4.764 Å, b = 12.732 Å and c = 13.868 Å (Chem.Commun., 2014; COD 7115553). The relaxed volume is 5.2% smaller. In the measured cell, the relaxed fractional coordinates put every atom but H within 0.07 Å of its measured place, and every H within 0.23 Å. A measured place of H is often rough, above all where it was found with X-rays, which hardly see H and put it too near the atom that it is bonded to."], "notes_on_the_results": {"notes": ["DFT reaches this structure both by itself and after a learned potential has taken the relaxation's first steps. No distortion of lower symmetry was looked for, except any that an order of spins or orbitals brings, so the crystal may be unstable against one.", "Its volume ends 5% smaller than in the measured structure from which it began. The calculation leaves out thermal and zero-point expansion.", "The strongest bonds, judged by their lengths, form separate C₁₀H₆NF₃ groups, and the shortest contact between those is H–F at 2.38 Å. Between atoms other than H it is F–F at 2.88 Å.", "No moments survive from a start with parallel spins.", "The band gap is indirect, from the zone-boundary point k = (0.5, 0, 0) to Γ. The least direct gap lies at Γ. Here k is in the reciprocal axes of the conventional cell."]}, "run_times": {"relaxation_and_ground_state": ["The learned potential PET-MAD, first guess at the structure, which DFT may not use (80 atoms): 53 s on 4 vCPUs (AMD EPYC).", "r²SCAN+rVV10 single point, 2 runs (80 atoms, 12 k-points, spin-polarised): 12 to 43 s each on 16 vCPUs.", "r²SCAN+rVV10 relaxation, 3 runs (80 atoms): from 17 s (8 k-points, 11 steps) to 51 s (12 k-points, 13 steps) on 16 vCPUs, summing to 1.7 min.", "r²SCAN+rVV10 single point with band energies, 3 runs (80 atoms, 12 k-points): from 25 s (bands at 10 k-points) to 53 s (bands at 54 k-points) on 16 vCPUs (Intel Xeon), summing to 2.0 min.", "Together these used 78 vCPU-minutes."]}}